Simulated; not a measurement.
{"property": "segregation of a dopant, solute or vacancy to a planar fault", "host": "Cu", "host_structure": "fcc", "fault": "coherent twin boundary on (1 1 1)", "guest": "Re on a site of Cu", "series": ["Guests on sites of Cu at the coherent twin boundary on (1 1 1) in fcc Cu"], "definition": "A segregation energy is that of the cell with the guest at a site, less that with it at the reference, 8.3 Å from the fault's middle. A negative one means that the fault binds the guest.", "method": "r²SCAN, with plane waves and PAW, in a fixed periodic cell of 192 sites, in which the faults lie 17 Å apart and the guest 8.8 Å from its images. The learned potential PET-MAD, which knows no charge, relaxed 15 starts, with the guest or its neighbours pushed off each site. r²SCAN relaxed every atom, from each ideal site, keeping each start's symmetry. The plane waves faded out smoothly about a cutoff of 450 eV, with Gaussian smearing of 0.2 eV, and energies are taken to zero width. It was relaxed on 4×4×1 k-points, and its energy is on 7×7×2. The DFT code's search for lower electronic states ran on each final structure, on the coarser mesh, and included magnetic ones. PBEsol and RPBE repeated the main sites as single points on r²SCAN's structures, at 360 and 360 eV. The structures were scaled by 0.997 for PBEsol and 1.027 for RPBE, which brings the pure host to that functional's own volume. There is no spin–orbit coupling, and no vibration or temperature. Neighbours are listed out to 3.08 Å, or to 1.22 times the nearest one's distance if that is more.", "known_errors": "No segregation energy has been checked directly. The changes that they imply in an intrinsic fault's energy missed their check against four measured alloys of Cu and Ag, with 5 to 10% of solute: all fell, as measured, but the median error was 75% (8 mJ/m²), and the three of Cu fell too far. Wider or longer cells, or denser k-meshes, moved the energies of ten substitutional solutes in nonmagnetic elemental metals by 0.005 eV (5%) on average, and at most by 0.02. Larger cells weren't tried in compounds. A search with three times the starts and no symmetry changed one of 13 cases drawn at random, none of them an interstitial, by over 0.01 eV. That was Ni in TiN, by 0.06, which can leave its site in several directions. A metal's expansion is an estimate, corrected by the finer mesh's stress and a guessed stiffness, and can differ by 0.05 Å from its relaxed structure's.", "segregation_energy_on_the_site_nearest_the_fault's_middle_eV": {"r2SCAN": 0.07, "PBEsol": 0.061, "RPBE": 0.063}, "agreement": "The methods agree on the sign. They span 0.009, or 14% of their mean size.", "lowest_site_near_the_fault": {"height_ang": -4.13, "segregation_energy_eV": {"r2SCAN": -0.017, "PBEsol": -0.018, "RPBE": -0.009}}, "sites": [{"height_ang": 0.0, "segregation_energy_eV": {"r2SCAN": 0.07, "PBEsol": 0.061, "RPBE": 0.063}, "r2SCAN": {"without_the_guest": {"stacking": "hexagonal", "neighbours_ang": "12 Cu at 2.530", "bader_charge_e": 0.0}, "neighbours_ang": "6 Cu at 2.555, 6 Cu at 2.569", "move_off_the_site_ang": 0.0, "bader_charge_e": 0.02, "segregation_on_the_coarser_mesh_eV": 0.092}}, {"height_ang": -2.07, "segregation_energy_eV": {"r2SCAN": 0.017, "PBEsol": 0.016, "RPBE": 0.017}, "r2SCAN": {"without_the_guest": {"stacking": "cubic", "neighbours_ang": "9 Cu at 2.528, 3 Cu at 2.532", "bader_charge_e": 0.0}, "neighbours_ang": "6 Cu at 2.555, 6 Cu at 2.561", "move_off_the_site_ang": 0.0, "bader_charge_e": 0.02, "segregation_on_the_coarser_mesh_eV": 0.027}}, {"height_ang": -4.13, "segregation_energy_eV": {"r2SCAN": -0.017, "PBEsol": -0.018, "RPBE": -0.009}, "r2SCAN": {"without_the_guest": {"stacking": "cubic", "neighbours_ang": "12 Cu at 2.528", "bader_charge_e": 0.0}, "neighbours_ang": "12 Cu at 2.558", "move_off_the_site_ang": 0.0, "bader_charge_e": 0.01, "segregation_on_the_coarser_mesh_eV": -0.002}}, {"height_ang": -6.2, "segregation_energy_eV": {"r2SCAN": -0.008}, "r2SCAN": {"without_the_guest": {"stacking": "cubic", "neighbours_ang": "12 Cu at 2.528", "bader_charge_e": 0.0}, "neighbours_ang": "12 Cu at 2.558", "move_off_the_site_ang": 0.0, "bader_charge_e": 0.01, "segregation_on_the_coarser_mesh_eV": 0.008}}, {"height_ang": -8.26, "role": "the reference", "stands_at_eV": 0.0, "r2SCAN": {"without_the_guest": {"stacking": "cubic", "neighbours_ang": "12 Cu at 2.528", "bader_charge_e": 0.0}, "neighbours_ang": "12 Cu at 2.558", "move_off_the_site_ang": 0.0, "bader_charge_e": 0.01}}], "change_in_the_fault's_energy_for_each_percent_of_those_sites_mJ_per_m2": {"about": "It's an estimate for dilute guests spread at random, with no segregation. One part sums the energies on the 5 atomic planes of Cu nearest the fault, and is uncertain by about 1.2, from the reference alone. The other is from the fault's own stress, as each per cent changes the lattice by +0.127%, taken as alike along all axes.", "r2SCAN": 2.2, "its_parts": {"from_the_sites": 2.0, "from_the_lattice": 0.2}}, "relaxation_volume_at_the_reference_from_the_cell's_pressure_r2SCAN_ang3": 4.4, "clean_fault_r2SCAN": {"energy_mJ_per_m2": 24.3, "expansion_along_the_normal_ang": 0.01, "volume_for_each_site_ang3": 11.43}, "perfect_crystal_r2SCAN": {"space_group": "Fm-3m (225)", "unstrained_cell_to_which_the_indices_refer": {"a_ang": 3.576, "b_ang": 3.576, "c_ang": 3.576, "alpha": 90.0, "beta": 90.0, "gamma": 90.0}, "bulk_modulus_at_fixed_shape_and_sites_GPa": 162}, "structures_r2SCAN": {"about": "The atoms are those nearest the guest, in Å from it, with z along the fault's normal.", "cell_ang": [[7.585, -4.379, 0.0], [0.0, 8.759, 0.0], [0.0, 0.0, 33.043]], "at_a_height_of_0.0_ang": ["Re 0.000 0.000 0.000", "Cu 1.291 2.205 0.000", "Cu 2.555 0.016 0.000", "Cu -1.264 -2.221 0.000", "Cu 1.264 -2.221 0.000", "Cu -2.555 0.016 0.000", "Cu -1.291 2.205 0.000", "Cu -1.277 0.737 -2.103", "Cu -1.277 0.737 2.103", "Cu 0.000 -1.474 -2.103", "Cu 0.000 -1.474 2.103", "Cu 1.277 0.737 -2.103", "Cu 1.277 0.737 2.103", "Cu -2.522 -1.456 -2.071", "Cu -2.522 -1.456 2.071", "Cu 2.522 -1.456 -2.071", "Cu 2.522 -1.456 2.071", "Cu 0.000 2.912 -2.071", "Cu 0.000 2.912 2.071", "Cu -3.776 -2.180 0.000", "Cu 0.000 4.360 0.000", "Cu 3.776 -2.180 0.000", "Cu -2.540 2.924 -2.077", "Cu -2.540 2.924 2.077", "Cu 1.262 -3.661 -2.077", "Cu 1.262 -3.661 2.077", "Cu -1.264 -0.730 -4.154", "Cu -1.264 -0.730 4.154", "Cu 0.000 1.460 -4.154", "Cu 0.000 1.460 4.154"], "at_the_reference": ["Re 0.000 0.000 0.000", "Cu 1.278 2.213 0.000", "Cu 2.556 0.000 0.000", "Cu -1.278 -2.213 0.000", "Cu 1.278 -2.213 0.000", "Cu -2.556 0.000 0.000", "Cu -1.278 2.213 0.000", "Cu 1.278 0.738 -2.092", "Cu -1.278 -0.738 2.092", "Cu 1.278 -0.738 2.092", "Cu 0.000 -1.476 -2.092", "Cu 0.000 1.476 2.092", "Cu -1.278 0.738 -2.092", "Cu 2.528 1.459 2.071", "Cu -2.528 -1.459 -2.071", "Cu 0.000 -2.919 2.071", "Cu 2.528 -1.459 -2.071", "Cu -2.528 1.459 2.071", "Cu 0.000 2.919 -2.071", "Cu 3.793 2.190 0.000", "Cu 0.000 4.379 0.000", "Cu 3.793 -2.190 0.000", "Cu 2.537 -2.924 2.073", "Cu 1.264 -3.659 -2.073", "Cu -1.264 3.659 2.073", "Cu -2.537 2.924 -2.073", "Cu 1.264 0.730 4.145", "Cu -1.264 -0.730 -4.145", "Cu 0.000 -1.460 4.145", "Cu 1.264 -0.730 -4.145"]}, "run_times": ["r²SCAN relaxation of the perfect crystal, in the DFT code (1 atoms): 12 s on 8 vCPUs (AMD EPYC).", "r²SCAN relaxation of a fault, with single points of it and of the perfect crystal, in the DFT code, in which at least one calculation stopped for want of memory (16 atoms): 551 s on 16 vCPUs (AMD EPYC).", "a search of a guest's sites and forms on the learned potential PET-MAD (192 atoms): 59 s on 16 vCPUs (Intel Xeon).", "r²SCAN runs of the wide cell without a guest, in the DFT code, 2 runs (192 atoms): 94 to 359 s each on 16 vCPUs (AMD EPYC).", "r²SCAN relaxation and single point of a guest at one site, in the DFT code, 5 runs (192 atoms): 1,845 to 2,396 s each on 16 vCPUs (AMD EPYC).", "PBEsol search for the perfect crystal's volume, in the DFT code (1 atoms): 4 s on 8 vCPUs (AMD EPYC).", "PBEsol single points on r²SCAN's structures, in the DFT code, 4 runs (192 atoms): 552 to 2,011 s each on 16 vCPUs (AMD EPYC).", "RPBE search for the perfect crystal's volume, in the DFT code (1 atoms): 6 s on 8 vCPUs (AMD EPYC).", "RPBE single points on r²SCAN's structures, in the DFT code, 4 runs (192 atoms): 464 to 542 s each on 16 vCPUs (AMD EPYC)."]}